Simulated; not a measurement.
{"formula": "Cs2RbGe2Br7", "space_group": "C2/m", "property": "point defect", "of": {"defect": "Br vacancy", "site": ["Br", "2b", 0, 0.5, 0]}, "method": {"name": "HSE06 supercell at one k-point, with the atoms held where r²SCAN+rVV10 left them after a search in PBEsol, and corrected for its size", "program": "VASP 6.6.1, with our DFT code for the band gap and the permittivities, and pydefect 0.10.1 for the correction", "known_error": "Seven anion vacancies' levels were 0.5 eV from measured ones on average."}, "notes": ["Charges from +1 to −3 were calculated, in a supercell of 48 atoms whose images lie 11.0 Å apart. There, at one mean-value k-point, away from Γ, VASP relaxed 17 defect structures with PBEsol, and then, with r²SCAN+rVV10, the best at each charge that the defect held. A relaxation stops, often at its first step in the second functional, once it is predicted to gain under 4 meV more in the first or 8 meV in the second, and that gain is counted. One that runs out of steps may have up to 50 meV left. The size correction (after Kumagai and Oba) uses a static permittivity of 19 to 29 by axis. Of three sites it is on the one that is lowest at a charge of +1, by 0.20 and 0.39 eV in PBEsol. Its other charges were started only there, and on another site its levels may differ.", "VASP then ran HSE06 on six of the defect's structures and on the perfect cell, with the atoms held. Those are the states that were stable in r²SCAN or might become so, and the hybrid hasn't tested any other charge. The valence-band top is the perfect cell's highest level, moved by r²SCAN's step from its k-point to the true top, and the gap of 1.8 eV is HSE06's by our DFT code.", "The study in r²SCAN has these doubts. A charge more negative than −1 would be unusual for this defect, and isn't counted. Its last electrons may be trapped on the host's atoms beside it. Whether a charge more negative than −1 is stable isn't known, since that turns on an energy that this method can't give. The hybrid ran only on its structures, so a level beside a charge of −3 isn't settled here either.", "Only the nearest neighbours are listed, so longer bonds may be left out.", "The remaining notes are on the crystal's structure and ground state.", "The gap of a halide in r²SCAN+rVV10 is typically 25 to 35% too narrow, by our tests."], "caution": "Some of these results are doubtful; see the notes after them.", "values": {"host_band_gap_eV": 1.77}, "structure": {"cell": {"a": 7.816, "b": 7.761, "c": 14.751, "beta": 104.49}, "sites": [["Cs", "4i", 0.179, 0, 0.3608], ["Rb", "2a", 0, 0, 0], ["Ge", "4i", 0.388, 0, 0.8049], ["Br", "2b", 0, 0.5, 0], ["Br", "4i", 0.3012, 0, 0.611], ["Br", "8j", 0.1673, 0.2425, 0.8144]], "relaxed_in": "r²SCAN+rVV10", "starting_structure": "a calculated one from the Alexandria database"}, "ground_state": {"method": "r²SCAN+rVV10", "program": "our DFT code", "energy_above_hull_meV_per_atom": 22, "magnetic_order": "none"}, "notes_on_the_results": {"notes": ["As the Fermi level rises through the gap, the defect's charge seems to go from +1 to −1. (+1/−1) isn't settled: at a charge of 0, the study in r²SCAN, with self-interaction taken out, traps its electron, and the hybrid binds it less than that study does, and by under 0.6 eV if at all, on a structure from that study. Whatever that state's energy, the charges +1 and −1 cross 1.30 eV above the valence-band top and 0.47 eV below the conduction-band bottom, so the donor level is at least that deep. The charge of −1 may not be stable at all, since the state at a charge of 0 may lie lower.", "Counting from the valence-band top, the study from r²SCAN+rVV10's energies, in the same gap, has (+1/0) at 1.04 eV; (0/−1) at 1.06 eV; (−1/−3) at 1.71 eV. That study's energy at a charge of 0 isn't plain r²SCAN's, whose self-interaction tends to spread a carrier. The trapped electron's energy is taken from its orbital, as calculated in the same structure without that carrier. Not all of that study's levels are settled.", "At a charge of +1, its 2 nearest Ge (at first 2.79 Å away) move about 0.1 Å outwards. At a charge of −1, one Ge atom nearby moves 1.4 Å towards the site, and then has 2 Br at 2.55 Å and 1 Ge at 2.80 Å, while one other Ge atom moves 1.4 Å towards the site.", "With self-interaction taken out, the study in r²SCAN traps an electron 0.72 eV from the conduction-band bottom, at a charge of 0. Methods can differ by half an eV or more on such a carrier, even on one structure.", "These further numbers aren't settled. A state at a charge of 0 isn't counted, since a carrier is bound less than in r²SCAN with its self-interaction taken out. If it is counted, then by HSE06's own states, at +1, 0, −1, −2 and −3, the metastable (+1/0) lies 0.15 eV below the conduction-band bottom."]}, "run_times": {"this_property": ["Our DFT code, r²SCAN single point, 2 runs (12 atoms): 13 s (24 k-points) and 27 s (96 k-points) on 4 vCPUs (Intel Xeon).", "Our DFT code, r²SCAN single point with band energies (12 atoms, 24 k-points, bands at 78 k-points): 15 s on 16 vCPUs (Intel Xeon).", "Our DFT code, r²SCAN single point with band energies, 3 runs (12 atoms): from 19 s (48 k-points, bands at 4 k-points) to 24 s (24 k-points, bands at 30 k-points) on 4 vCPUs (Intel Xeon), summing to 66 s.", "Our DFT code, HSE06 single point (12 atoms, 48 k-points): 2.2 min on 32 vCPUs (Intel Xeon).", "Our DFT code, r²SCAN DFPT Γ-point phonons, permittivity and Born charges with their ground state (12 atoms, 72 k-points, 432-point k-mesh for the density and further k-points of its own for the field's response): 6.2 min on 16 vCPUs (Intel Xeon).", "Our DFT code, r²SCAN DFPT Γ-point phonons with their ground state (12 atoms, 243 k-points): 2.9 min on 16 vCPUs (Intel Xeon).", "pydefect, finite-size charge corrections, 26 runs: 2 to 3 s each on 4 vCPUs, summing to 58 s.", "Its runs, timed or not, include those on the perfect crystal, and the semilocal search for the defect's structures."]}}